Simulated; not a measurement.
{"formula": "CsBi(SeO4)2", "space_group": "R-3", "property": "refractive index and optical absorption", "method": {"name": "r²SCAN with spin–orbit coupling, by independent particles, with the shift that would give HSE06's gap without the coupling, and without excitons, local fields or phonons", "program": "dft", "known_error": "In our tests it missed 15 measured gaps of compounds of Tl, Pb or Bi by 0.4 eV on average, mostly too low, and eight refractive indices were 4% too high."}, "notes": ["Each transition is smeared by 0.1 eV, which limits how well an onset is placed.", "The remaining notes are on the crystal's structure and ground state.", "With spin–orbit coupling a gap in r²SCAN is usually too narrow, so it needn't be nearer the real one than the gap without."], "structure": {"cell": {"a": 5.341, "c": 26.951}, "sites": [["Cs", "3a", 0, 0, 0], ["Bi", "3b", 0, 0, 0.5], ["Se", "6c", 0, 0, 0.24], ["O", "6c", 0, 0, 0.3], ["O", "18f", 0.0027, 0.2931, 0.2187]], "relaxed_in": "r²SCAN", "starting_structure": "a calculated one from the Alexandria database"}, "values": {"refractive_index_at_long_wavelengths": 1.8, "electronic_permittivity": 3.24, "refractive_index_at_589_nm": 1.84, "refractive_index_at_589_nm_by_polarisation": {"across c": 1.84, "along c": 1.86}, "birefringence_at_long_wavelengths": 0.019, "birefringence_at_589_nm": 0.021, "abbe_number": 26, "onset_of_direct_absorption_at_1_per_μm_eV": 4.43, "onset_above_band_gap_eV": 0.05, "onset_of_direct_absorption_at_10_per_μm_eV": 4.55, "direct_absorption_at_589_nm_per_μm": 0, "efficiency_of_an_ideal_solar_cell_0.5_μm_thick_by_direct_absorption_percent": 0.0}, "ground_state": {"method": "r²SCAN", "program": "dft", "energy_above_hull_meV_per_atom": 0, "magnetic_order": "none"}, "notes_on_the_results": {"notes": ["Every transition is moved up by 0.93 eV, which without the coupling would make the least direct gap 4.88 eV, as in HSE06. The coupling narrows r²SCAN's least direct gap by 0.45 eV, to 3.50 eV, which the shift makes 4.43 eV. It narrows r²SCAN's band gap by 0.44 eV, and the same change turns the 4.83 eV in HSE06 into 4.38 eV.", "The polarisations' onsets lie close together: their spread, from where one reaches 1 per μm to where all do, is 0.01 eV.", "Up to 11 eV, the mean ε₂, smoothed by 0.1 eV, has 6 peaks, of which the lowest in energy and the most prominent are 3.2 at 4.7 eV, 2.6 at 5.9 eV, 3.9 at 6.5 eV and 3.4 at 7.6 eV.", "Without the coupling, by the same functional and shift, absorption would reach 1 per μm at 4.89 eV, which is 0.06 eV above its band gap of 4.83 eV; the spread between polarisations would be 0.29 eV; the index at 589 nm would be 1.81; the Abbe number would be 31.8; a film's efficiency would be 0.0%.", "The remaining notes are on the crystal's structure and ground state.", "Without spin–orbit coupling, a wide gap in r²SCAN of an oxide of Bi is typically within about 10% of the measured edge of absorption."]}, "run_times": {"this_property": ["r²SCAN single point (12 atoms, 49 k-points): 5 s on 4 vCPUs (AMD EPYC).", "HSE06 single point with band energies (12 atoms, 32 k-points, bands at 1 k-point): 7 s on 16 vCPUs (AMD EPYC).", "r²SCAN+SOC single point with band energies (12 atoms, 49 k-points, with a search for the band edges over many further k-points): 8 s on 16 vCPUs (AMD EPYC).", "r²SCAN+SOC single point with independent-particle optics (12 atoms, 108 k-points, 2,916-point k-mesh for the optics, 192 bands): 5.5 min on 16 vCPUs (AMD EPYC).", "r²SCAN single point with independent-particle optics (12 atoms, 108 k-points, 2,916-point k-mesh for the optics, 96 bands): 34 s on 16 vCPUs (AMD EPYC).", "r²SCAN single point with independent-particle optics (12 atoms, 81 k-points, 96 bands, k·p interpolation between the k-points): 55 s on 4 vCPUs (Intel Xeon).", "Together these used 1.7 vCPU-hours."]}}